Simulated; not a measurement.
{"formula": "Pb3Cd2O8", "space_group": "C2/m", "property": "band gap", "method": {"name": "HSE06, without phonons or spin–orbit coupling, but for the values that name the coupling", "program": "dft", "known_error": "In our tests on 31 oxides and halides of Zn, Cd, Ga, In, Ge, Sn or Sb, HSE06's gap was nearly always narrower than the measured one, by 0.55 eV on average."}, "notes": ["The change that spin–orbit coupling makes to the gap is from HSE06 made self-consistent with it."], "structure": {"cell": {"a": 10.837, "b": 6.551, "c": 5.681, "beta": 103.67}, "sites": [["Pb", "2a", 0, 0, 0], ["Pb", "4h", 0, 0.2567, 0.5], ["Cd", "4i", 0.294, 0, 0.9028], ["O", "4i", 0.1039, 0, 0.3781], ["O", "4i", 0.3945, 0, 0.6101], ["O", "8j", 0.1202, 0.2234, 0.8719]], "relaxed_in": "r²SCAN", "starting_structure": "a calculated one from the Alexandria database"}, "values": {"band_gap_eV": 1.46, "gap_type": "direct", "valence_top_at": "Γ", "conduction_bottom_at": "Γ", "least_direct_gap_eV": 1.46, "band_gap_with_spin_orbit_eV": 1.48, "least_direct_gap_with_spin_orbit_eV": 1.48}, "ground_state": {"method": "r²SCAN", "program": "dft", "energy_above_hull_meV_per_atom": 48, "band_gap_eV": 0.54, "band_gap_with_spin_orbit_eV": 0.56, "magnetic_order": "none"}, "notes_on_the_results": {"notes": ["The coupling changes the ground state's gap by at most a third, and on average narrows its direct gaps by under a third of the least one, so the bands are taken not to be inverted by it."]}, "run_times": {"this_property": ["HSE06 single point with band energies, 2 runs (13 atoms, bands at 3 k-points): 23 s (72 k-points) and 23 s (48 k-points) on 16 vCPUs (Intel Xeon).", "HSE06+SOC single point (13 atoms, 48 k-points): 1.8 min on 16 vCPUs (Intel Xeon).", "Together these used 41 vCPU-minutes."]}}